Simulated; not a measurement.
{"material": "PtBi on Si(110)", "family": "metallic compounds on silicon and germanium", "design": {"semiconductor": "Si", "face": "(110)", "contact": "PtBi"}, "name": "PtBi on Si(110)", "semiconductor": "Si", "semiconductor_face": "(110)", "contact": "PtBi", "contact_structure": "relaxed from COD 9008911", "contact_space_group": "P6_3/mmc", "spin": "none, so any magnetic order is left out", "terminating_element": null, "segregated_element": null, "method": "Periodic cells of alternating semiconductor and contact, each with two interfaces and its own orientation of the contact, which takes the strain. The learned potential PET-MAD chose each cell's endings and arrangement. Our DFT code then relaxed all but the semiconductor's middle in r²SCAN (PAW, 480 eV). A barrier joins r²SCAN's Fermi level to the bulk's HSE06 band edges through the electrostatic potential in that middle, with spin–orbit coupling in the valence edge. It and the interface energy are means of the cell's two interfaces. The interface energy is against the bulk semiconductor and the strained contact, whose strain energy is the learned potential's, at the chemical potentials given, which are in the middle of any range that is left free, and against the pure element for any added atoms. That with no reservoir has each cell at the potentials that favour it least, of those that the two crystals allow. A relaxation has settled once its forces are under 0.12 eV/Å and the next step promises under 0.03 eV, or once they are under 0.35 eV/Å and two steps have gained under 0.03 eV.", "check_against_measurements": {"summary": "This method failed its comparison with measurements on such contacts. Against published barriers of 12 compound contacts on Si and Ge, half of them sputtered nitrides and most with one reading, it was 0.30 eV off (root mean square). The difference between two contacts was 0.36 eV off, which is worse than the 0.26 eV of predicting none, and had the right sign in only 7 of 18 pairs that differ by 0.2 eV or more. Three of the nitrides, including the worst miss, had an amorphous layer at the interface, which the calculation lacks, but it fails without them too. SiGe and interface energies are unchecked. So these values are this method's, and aren't known to be a real contact's.", "properties": {}}, "notes": ["with one cell, the barrier is that of the arrangement found, and another search could give a different one", "every interface is clean and at 0 K; the search lets the outer 3 to 4 Å of each crystal mix, which for a reactive metal can take up most or all of the contact, as that may be only 11 Å thick", "the search is short and can miss the lowest arrangement, and the barriers have no image lowering or band bending", "the k-mesh is shifted to leave out the zone's centre, so states at a band's very edge aren't sampled; a negative barrier means that the Fermi level lies in the band, and its size is rough", "VASP supplied the band edges' small steps from the k-mesh to the true extrema, and the spin–orbit shift"], "electron_barrier_eV": 0.63, "hole_barrier_eV": 0.49, "hse06_band_gap_eV": 1.12, "interface_energy_J_per_m2": 0.04, "interface_energy_with_no_reservoir_J_per_m2": 0.28, "values_are": "means over the cells", "cells_without_a_result": 0, "barrier_standard_error_eV": 0.14, "barrier_standard_error_is": "from the 0.14 eV by which such a contact's cells usually scatter", "chemical_potentials_against_the_elements_eV": {"Si": 0.0, "Pt": -0.28, "Bi": -0.28}, "cells": [{"contact_face": "(0001)", "contact_strains_percent": [1.5, -0.6], "area_angstrom2": 83.7, "formula": "Bi25Pt34Si104", "electron_barrier_eV": 0.63, "hole_barrier_eV": 0.49, "interface_energy_J_per_m2": 0.04, "rough_electron_barriers_at_the_semiconductors_upper_and_lower_faces_from_the_field_in_its_middle_eV": [0.54, 0.72], "k_mesh": [4, 4, 1], "largest_force_eV_per_angstrom": 0.076, "relaxation_settled": true, "thickest_mixed_layer_angstrom": 1.1, "contact_atoms": 59, "contact_atoms_over_3.6_angstrom_from_the_semiconductors": 37, "structure_from_the_learned_potential": {"lattice_angstrom": [[-7.693, 0.0, 0.0], [-3.846, -10.879, 0.0], [-2.712, 1.06, 40.389]], "species": ["Pt", "Pt", "Pt", "Pt", "Pt", "Bi", "Bi", "Bi", "Bi", "Bi", "Pt", "Pt", "Pt", "Pt", "Pt", "Pt", "Si", "Si", "Si", "Si", "Si", "Si", "Pt", "Si", "Si", "Si", "Si", "Si", "Si", "Si", "Si", "Si", "Si", "Si", "Si", "Si", "Si", "Si", "Si", "Si", "Si", "Si", "Si", "Si", "Si", "Si", "Si", "Si", "Si", "Si", "Si", "Si", "Si", "Si", "Si", "Si", "Si", "Si", "Si", "Si", "Si", "Si", "Si", "Si", "Si", "Si", "Si", "Si", "Si", "Si", "Si", "Si", "Si", "Si", "Si", "Si", "Si", "Si", "Si", "Si", "Si", "Si", "Si", "Si", "Si", "Si", "Si", "Si", "Si", "Si", "Si", "Si", "Si", "Si", "Si", "Si", "Si", "Si", "Si", "Si", "Si", "Si", "Si", "Si", "Si", "Si", "Si", "Si", "Si", "Si", "Si", "Si", "Si", "Si", "Si", "Si", "Si", "Si", "Si", "Pt", "Pt", "Si", "Si", "Pt", "Pt", "Pt", "Pt", "Pt", "Bi", "Bi", "Bi", "Bi", "Bi", "Pt", "Pt", "Pt", "Pt", "Pt", "Bi", "Bi", "Bi", "Bi", "Bi", "Pt", "Pt", "Pt", "Pt", "Pt", "Bi", "Bi", "Bi", "Bi", "Bi", "Pt", "Pt", "Pt", "Pt", "Pt", "Bi", "Bi", "Bi", "Bi", "Bi"], "cartesian_positions_angstrom": [[-7.759, -1.004, -16.299], [-7.724, -9.792, -16.139], [-7.727, -5.391, -15.997], [-3.861, -3.307, -16.029], [-3.91, -7.602, -15.958], [-6.456, -3.059, -15.002], [-2.494, -1.055, -14.882], [-6.46, -7.558, -14.717], [-10.129, -10.091, -14.687], [-2.517, -5.347, -14.475], [-3.544, -8.066, -13.208], [-7.582, -9.9, -13.181], [-5.013, -5.472, -13.108], [-7.749, -4.746, -13.052], [-3.573, -2.958, -12.962], [-5.892, -1.388, -12.748], [-5.137, -9.984, -12.693], [-9.224, -8.464, -11.928], [-5.885, -3.6, -11.92], [-1.494, -3.172, -11.876], [-3.82, -0.916, -11.778], [-7.981, -1.05, -11.728], [-6.032, -8.056, -11.63], [-7.887, -6.519, -11.497], [-4.174, -6.728, -11.376], [-9.576, -9.508, -9.766], [-5.805, -9.357, -9.674], [-3.89, -10.788, -9.67], [-1.865, -4.022, -9.654], [-3.795, 0.014, -9.607], [-5.789, -4.139, -9.61], [-3.782, -5.403, -9.506], [-7.729, -5.461, -9.442], [-9.604, -8.206, -7.748], [-5.78, -2.685, -7.749], [-7.695, -1.303, -7.749], [-1.913, -2.682, -7.724], [-5.759, -8.14, -7.66], [-3.84, -1.352, -7.706], [-3.812, -6.819, -7.644], [-7.702, -6.842, -7.596], [-9.617, -9.526, -5.787], [-5.759, -9.529, -5.765], [-5.769, -4.059, -5.8], [-1.918, -4.055, -5.788], [-7.697, -5.422, -5.741], [-3.836, -5.423, -5.758], [-3.846, -0.001, -5.772], [0.006, -0.008, -5.775], [-7.693, -6.8, -3.846], [-3.846, -6.8, -3.846], [-3.846, -1.36, -3.846], [-7.693, -1.36, -3.846], [-5.77, -2.72, -3.846], [-1.923, -2.72, -3.846], [-5.77, -8.159, -3.846], [-9.616, -8.159, -3.846], [-5.77, -4.08, -1.923], [-1.923, -4.08, -1.923], [-5.77, -9.519, -1.923], [-9.616, -9.519, -1.923], [-3.846, 0.0, -1.923], [0.0, 0.0, -1.923], [-3.846, -5.44, -1.923], [-7.693, -5.44, -1.923], [-3.846, -1.36, 0.0], [-7.693, -1.36, 0.0], [-3.846, -6.8, 0.0], [-7.693, -6.8, 0.0], [-5.77, -8.159, 0.0], [-9.616, -8.159, 0.0], [-1.923, -2.72, 0.0], [-5.77, -2.72, 0.0], [-5.77, -9.519, 1.923], [-9.616, -9.519, 1.923], [-1.923, -4.08, 1.923], [-5.77, -4.08, 1.923], [-3.846, -5.44, 1.923], [-7.693, -5.44, 1.923], [0.0, 0.0, 1.923], [-3.846, 0.0, 1.923], [-3.846, -6.8, 3.846], [-7.693, -6.8, 3.846], [-7.693, -1.36, 3.846], [-3.846, -1.36, 3.846], [-1.923, -2.72, 3.846], [-5.77, -2.72, 3.846], [-9.616, -8.159, 3.846], [-5.77, -8.159, 3.846], [-1.911, -4.094, 5.742], [-5.795, -4.072, 5.808], [-9.615, -9.52, 5.755], [-5.77, -9.53, 5.778], [0.011, -0.005, 5.799], [-3.86, 0.0, 5.741], [-7.696, -5.457, 5.791], [-3.857, -5.422, 5.762], [-3.868, -1.432, 7.595], [-1.91, -2.671, 7.595], [-3.836, -6.822, 7.647], [-9.63, -8.165, 7.669], [-5.767, -8.139, 7.686], [-7.688, -6.823, 7.729], [-7.7, -1.326, 7.776], [-5.812, -2.745, 7.787], [-3.801, -0.016, 9.394], [-1.904, -4.02, 9.46], [-9.579, -9.6, 9.542], [-3.758, -5.498, 9.555], [-5.846, -9.419, 9.627], [-7.821, -5.485, 9.694], [-3.983, -10.841, 9.739], [-5.627, -4.129, 9.747], [-8.893, -8.542, 11.506], [-4.098, -0.806, 11.562], [-1.484, -3.386, 11.687], [-3.682, -6.249, 11.783], [-4.762, -3.044, 11.794], [-6.528, -8.708, 11.818], [-8.81, -6.119, 11.839], [-10.201, -10.728, 11.821], [-0.885, -0.853, 11.863], [-6.843, -4.847, 11.971], [-7.016, -2.594, 12.609], [-5.705, -6.675, 12.885], [-2.911, -8.072, 13.048], [-3.174, -4.274, 13.06], [-6.44, -10.768, 13.124], [-9.308, -10.857, 14.501], [-1.539, -2.203, 14.691], [-5.178, -8.741, 14.712], [-9.061, -6.422, 14.759], [-5.39, -4.329, 14.785], [-6.68, -2.116, 15.91], [-6.516, -6.596, 15.968], [-2.871, -0.007, 15.893], [-10.357, -8.681, 15.948], [-2.767, -4.356, 16.004], [-4.092, -2.157, 17.339], [-4.024, -10.878, 17.355], [-7.884, -8.704, 17.341], [-4.022, -6.52, 17.4], [-7.897, -4.339, 17.426], [-2.766, -4.337, 18.806], [-6.599, -2.164, 18.76], [-6.571, -10.887, 18.646], [-10.417, -8.69, 18.742], [-6.617, -6.514, 18.786], [-1.463, -2.184, 20.131], [-9.143, -10.861, 20.098], [-5.294, -8.678, 20.118], [-9.134, -6.496, 20.174], [-5.295, -4.356, 20.17], [-2.731, -4.37, 21.598], [-6.606, -2.186, 21.516], [-6.611, -10.859, 21.373], [-10.446, -8.65, 21.489], [-6.547, -6.502, 21.584], [-4.081, -2.199, 22.889], [-4.007, -10.871, 22.79], [-7.886, -8.634, 22.894], [-4.073, -6.516, 23.034], [-7.854, -4.374, 22.969]]}, "structure_relaxed_in_r2scan": {"lattice_angstrom": [[-7.693, 0.0, 0.0], [-3.846, -10.879, 0.0], [-2.874, 1.056, 40.341]], "species": ["Pt", "Pt", "Pt", "Pt", "Pt", "Bi", "Bi", "Bi", "Bi", "Bi", "Pt", "Pt", "Pt", "Pt", "Pt", "Pt", "Si", "Si", "Si", "Si", "Si", "Si", "Pt", "Si", "Si", "Si", "Si", "Si", "Si", "Si", "Si", "Si", "Si", "Si", "Si", "Si", "Si", "Si", "Si", "Si", "Si", "Si", "Si", "Si", "Si", "Si", "Si", "Si", "Si", "Si", "Si", "Si", "Si", "Si", "Si", "Si", "Si", "Si", "Si", "Si", "Si", "Si", "Si", "Si", "Si", "Si", "Si", "Si", "Si", "Si", "Si", "Si", "Si", "Si", "Si", "Si", "Si", "Si", "Si", "Si", "Si", "Si", "Si", "Si", "Si", "Si", "Si", "Si", "Si", "Si", "Si", "Si", "Si", "Si", "Si", "Si", "Si", "Si", "Si", "Si", "Si", "Si", "Si", "Si", "Si", "Si", "Si", "Si", "Si", "Si", "Si", "Si", "Si", "Si", "Si", "Si", "Si", "Si", "Si", "Pt", "Pt", "Si", "Si", "Pt", "Pt", "Pt", "Pt", "Pt", "Bi", "Bi", "Bi", "Bi", "Bi", "Pt", "Pt", "Pt", "Pt", "Pt", "Bi", "Bi", "Bi", "Bi", "Bi", "Pt", "Pt", "Pt", "Pt", "Pt", "Bi", "Bi", "Bi", "Bi", "Bi", "Pt", "Pt", "Pt", "Pt", "Pt", "Bi", "Bi", "Bi", "Bi", "Bi"], "cartesian_positions_angstrom": [[-7.585, -1.073, -16.304], [-7.582, -9.871, -16.119], [-7.55, -5.427, -16.016], [-3.665, -3.305, -16.094], [-3.737, -7.559, -15.978], [-6.268, -3.157, -15.081], [-2.309, -1.1, -14.867], [-6.297, -7.569, -14.77], [-10.042, -10.161, -14.678], [-2.458, -5.382, -14.516], [-3.531, -8.174, -13.199], [-7.524, -9.809, -13.246], [-4.973, -5.549, -13.149], [-7.72, -4.63, -13.005], [-3.617, -2.952, -13.02], [-6.109, -1.566, -12.746], [-5.143, -9.982, -12.659], [-9.177, -8.449, -11.936], [-5.756, -3.7, -11.89], [-1.563, -3.126, -11.848], [-4.065, -0.854, -11.92], [-8.084, -1.028, -11.634], [-6.02, -8.039, -11.558], [-7.872, -6.475, -11.532], [-4.142, -6.751, -11.385], [-9.577, -9.484, -9.766], [-5.828, -9.402, -9.637], [-3.88, -10.769, -9.622], [-1.877, -4.02, -9.642], [-3.836, -0.015, -9.676], [-5.755, -4.188, -9.579], [-3.751, -5.447, -9.494], [-7.73, -5.455, -9.452], [-9.601, -8.211, -7.742], [-5.775, -2.691, -7.752], [-7.694, -1.309, -7.731], [-1.925, -2.674, -7.722], [-5.789, -8.152, -7.658], [-3.851, -1.342, -7.733], [-3.822, -6.851, -7.634], [-7.717, -6.83, -7.595], [-9.618, -9.529, -5.784], [-5.768, -9.536, -5.762], [-5.772, -4.059, -5.803], [-1.926, -4.05, -5.79], [-7.703, -5.414, -5.74], [-3.842, -5.428, -5.762], [-3.853, -0.008, -5.782], [0.006, -0.011, -5.768], [-7.693, -6.8, -3.846], [-3.846, -6.8, -3.846], [-3.846, -1.36, -3.846], [-7.693, -1.36, -3.846], [-5.77, -2.72, -3.846], [-1.923, -2.72, -3.846], [-5.77, -8.159, -3.846], [-9.616, -8.159, -3.846], [-5.77, -4.08, -1.923], [-1.923, -4.08, -1.923], [-5.77, -9.519, -1.923], [-9.616, -9.519, -1.923], [-3.846, 0.0, -1.923], [0.0, 0.0, -1.923], [-3.846, -5.44, -1.923], [-7.693, -5.44, -1.923], [-3.846, -1.36, 0.0], [-7.693, -1.36, 0.0], [-3.846, -6.8, 0.0], [-7.693, -6.8, 0.0], [-5.77, -8.159, 0.0], [-9.616, -8.159, 0.0], [-1.923, -2.72, 0.0], [-5.77, -2.72, 0.0], [-5.77, -9.519, 1.923], [-9.616, -9.519, 1.923], [-1.923, -4.08, 1.923], [-5.77, -4.08, 1.923], [-3.846, -5.44, 1.923], [-7.693, -5.44, 1.923], [0.0, 0.0, 1.923], [-3.846, 0.0, 1.923], [-3.846, -6.8, 3.846], [-7.693, -6.8, 3.846], [-7.693, -1.36, 3.846], [-3.846, -1.36, 3.846], [-1.923, -2.72, 3.846], [-5.77, -2.72, 3.846], [-9.616, -8.159, 3.846], [-5.77, -8.159, 3.846], [-1.91, -4.091, 5.743], [-5.79, -4.069, 5.803], [-9.616, -9.511, 5.759], [-5.764, -9.529, 5.783], [0.015, -0.002, 5.798], [-3.859, 0.009, 5.742], [-7.692, -5.454, 5.785], [-3.854, -5.425, 5.774], [-3.867, -1.416, 7.597], [-1.908, -2.658, 7.589], [-3.839, -6.817, 7.671], [-9.62, -8.147, 7.671], [-5.763, -8.157, 7.704], [-7.669, -6.816, 7.72], [-7.689, -1.315, 7.774], [-5.805, -2.74, 7.772], [-3.806, -0.018, 9.416], [-1.902, -4.018, 9.446], [-9.588, -9.589, 9.539], [-3.776, -5.48, 9.576], [-5.827, -9.437, 9.66], [-7.776, -5.438, 9.636], [-3.957, -10.852, 9.743], [-5.666, -4.117, 9.727], [-8.871, -8.452, 11.468], [-4.213, -0.814, 11.574], [-1.533, -3.255, 11.644], [-3.798, -6.18, 11.848], [-4.89, -3.048, 11.791], [-6.547, -8.732, 11.841], [-8.917, -6.074, 11.696], [-10.265, -10.698, 11.848], [-0.885, -0.963, 11.867], [-6.946, -4.908, 12.123], [-7.016, -2.716, 12.915], [-5.771, -6.721, 12.978], [-2.873, -8.01, 13.026], [-3.191, -4.187, 13.04], [-6.477, -10.805, 13.096], [-9.25, -10.81, 14.471], [-1.59, -2.213, 14.691], [-5.14, -8.82, 14.676], [-9.017, -6.406, 14.712], [-5.353, -4.343, 14.827], [-6.643, -2.075, 15.828], [-6.484, -6.647, 15.918], [-2.867, -0.027, 15.906], [-10.318, -8.641, 15.896], [-2.745, -4.359, 16.013], [-4.113, -2.147, 17.33], [-4.001, -10.879, 17.348], [-7.858, -8.718, 17.312], [-3.992, -6.538, 17.386], [-7.891, -4.368, 17.404], [-2.755, -4.341, 18.79], [-6.618, -2.18, 18.666], [-6.556, -10.903, 18.64], [-10.358, -8.677, 18.692], [-6.57, -6.551, 18.712], [-1.451, -2.196, 20.095], [-9.122, -10.85, 20.046], [-5.236, -8.703, 20.067], [-9.088, -6.497, 20.106], [-5.288, -4.379, 20.117], [-2.781, -4.407, 21.561], [-6.599, -2.171, 21.413], [-6.601, -10.846, 21.349], [-10.411, -8.608, 21.46], [-6.519, -6.581, 21.503], [-4.112, -2.237, 22.795], [-4.003, -10.872, 22.709], [-7.901, -8.65, 22.864], [-4.091, -6.564, 22.994], [-7.832, -4.398, 22.84]]}}], "notes_on_the_results": {"notes": ["the search could add or remove atoms at the chemical potentials given, as if from a reservoir, and the interface energy includes what that gained; had the two crystals been their only source, with pure elements left over, the same cells would give 0.28 J/m², or less if those elements reacted in turn"]}, "run_times": ["structure search with the learned potential PET-MAD (163 atoms): 631 s on 16 vCPUs (AMD EPYC).", "r²SCAN relaxation in our DFT code (163 atoms): 408 s on 16 vCPUs (AMD EPYC).", "r²SCAN single point in our DFT code (163 atoms): 1,016 s on 16 vCPUs (AMD EPYC)."]}